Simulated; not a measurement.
{"formula": "NdYbS3", "space_group": "Cmcm", "property": "a calculation that gave no result", "of": {"calculation": "harmonic phonons", "settings": {"functional": "r2SCAN", "listed": true}}, "method": {"name": "harmonic phonons, for the crystal as relaxed in r²SCAN", "program": "our DFT code"}, "notes": ["The remaining notes are on the crystal's structure and ground state.", "Nd is calculated as trivalent, with its 4f electrons held in the core, so their moment and levels are left out. Its PAW file is pslibrary's, regenerated with an added f projector that was set by agreement with VASP.", "r²SCAN binds trivalent Yb too weakly, by about 0.6 eV for each Yb atom beyond its usual error, and divalent YbCl₂ by 0.4, in our tests against measurement. It also puts Yb's filled 4f levels too high, which narrows the gap of a compound of divalent Yb or closes it.", "The ground state's values with spin–orbit coupling are our DFT code's without it, plus the changes that VASP finds in r²SCAN, since our DFT code can't add it with our PAW files that hold 4f electrons in the core.", "r²SCAN can give a metal moments that are too large, or that the real one lacks, and can choose the wrong order."], "caution": "The crystal's structure or ground state is in some doubt; see the notes after the results.", "structure": {"cell": {"a": 3.894, "b": 12.595, "c": 9.509}, "sites": [["Nd", "4c", 0, 0.2526, 0.25], ["Yb", "4a", 0, 0, 0], ["S", "4c", 0, 0.9128, 0.25], ["S", "8f", 0, 0.3569, 0.5654]], "relaxed_in": "r²SCAN", "starting_structure": "a calculated one from the Materials Project"}, "ground_state": {"method": "r²SCAN", "program": "our DFT code", "energy_above_hull_meV_per_atom": 19, "magnetic_order_without_the_4f_moments_of_Nd": "antiferromagnetic"}, "notes_on_the_results": {"notes": ["It was stopped before it finished.", "The remaining notes are on the crystal's structure and ground state.", "With an open 4f shell on Yb, the crystal may really have a gap: in our tests r²SCAN left none in NaYbS₂, to which HSE06 gave 2.2 eV.", "Spin–orbit coupling takes the ground state's density of states at the Fermi level from 0.16 to 0.24 per eV per atom."]}, "run_times": {"this_calculation": ["Our DFT code, r²SCAN single point, 3 runs (20 atoms, 160 k-points, spin-polarised): 11 to 32 min each on 16 vCPUs (AMD EPYC), summing to 62 min.", "Our DFT code, r²SCAN single point, 16 runs (20 atoms, 160 k-points, spin-polarised): 12 to 23 min each on 32 vCPUs (AMD EPYC), summing to 4.2 h.", "Our DFT code, r²SCAN single point, with its SCF unconverged, 137 runs (spin-polarised): from 12 min (20 atoms, 160 k-points) to 82 min (40 atoms, 80 k-points) on 16 vCPUs, summing to 106 h.", "Together these used 1838 vCPU-hours."]}}